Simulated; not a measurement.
{"formula": "Lu", "space_group": "P6_3/mmc", "property": "sound speeds, the Debye temperature, and rough estimates of the thermal conductivity", "method": {"name": "Christoffel's equation for sound, starting from the crystal as relaxed in r²SCAN+D3", "program": "dft", "run_in": "r²SCAN+D3", "by_quantity": ["Debye temperature, longitudinal speed of sound, transverse speed of sound: r²SCAN+D3, from the elastic constants"], "in_general": "The elastic constants, from strained cells in the ground state's own method, give the speeds and the Debye temperature. Cahill's model gives the conductivity of a glass, and Slack's formula a rough one for the crystal, with no scattering calculated and the anharmonicity guessed from Poisson's ratio. In our test on 51 measured crystals, with r²SCAN's elastic constants, Slack's was typically off by a factor of 2.6, either way. The ground state's own program gives the stresses. Our own scripts fit the elastic constants to them, and apply the published formulas."}, "structure": {"cell": {"a": 3.453, "c": 5.563}, "sites": [["Lu", "2c", "1/3", "2/3", 0.25]], "relaxed_in": "r²SCAN+D3", "starting_structure": "a measured one from the Crystallography Open Database"}, "values": {"longitudinal_sound_speed_of_a_polycrystal_in_km/s": 3.13, "shear_sound_speed_of_a_polycrystal_in_km/s": 1.92, "Debye_mean_of_the_sound_speeds_in_km/s": 2.12, "highest_sound_speed_in_any_direction_in_km/s": 3.19, "lowest_sound_speed_in_any_direction_in_km/s": 1.83, "acoustic_impedance_of_a_polycrystal_in_MRayl": 31.7, "Debye_temperature_from_the_elastic_constants_in_K": 206, "least_lattice_thermal_conductivity_at_300_K_by_Cahill's_model_in_W/(m_K)": 0.4, "lattice_thermal_conductivity_at_300_K_by_Slack's_formula_in_W/(m_K)": null}, "notes_on_the_results": {"notes": ["Sound, from the elastic constants by the DFT code's r²SCAN+D3: in a polycrystal 3.13 km/s lengthwise and 1.92 in shear, from a bulk modulus of 49.4 GPa, a shear modulus of 37.3 GPa and a density of 10.11 g/cm³. Its acoustic impedance is 31.7 MRayl.", "The three waves' speeds in km/s are 3.18, 1.92 and 1.83 along a; 3.19, 1.92 and 1.92 along c. Over all directions they range from 1.83 to 3.19.", "Debye temperature: 206 K, from a mean speed of 2.12 km/s, which is over the single crystal's directions and weights the slowest waves most.", "Cahill's model gives 0.40 W/(m K) at 300 K for the conductivity that its lattice would have as a glass, which is roughly the least that it could have.", "In r²SCAN+D3 it is a metal, whose electrons carry and scatter heat, so Slack's estimate is left out."]}, "run_times": {"this_calculation": ["r²SCAN+D3 relaxation in a fixed cell for the elastic constants, 5 runs (2 atoms, 8,640 k-points, spin-polarised): from 21 s (1 step) to 3.5 min (3 steps) on 16 vCPUs (AMD EPYC), summing to 7.7 min."]}}